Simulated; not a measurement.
{"material": "amorphous Ge₂₇Te₄₀Se₃₃", "family": "infrared chalcogenide glasses", "design": {"base": "Te", "second": "Ge", "second_percent": 27, "third": "Se", "third_percent": 33, "fourth": null, "fourth_percent": 0}, "nominal_atomic_percent": {"Ge": 27.0, "Se": 33.0, "Te": 40.0}, "method": "One cell of this glass, which learned potentials quenched from the melt and DFT then relaxed. One cell's values scatter about the glass's. The melts were cooled under a load, which was chosen to bring six trial glasses near their measured densities. So fast a quench leaves more disorder than a real glass has, and the composition may really crystallise or unmix. VASP then calculated the cells in r²SCAN+rVV10 at one k-point, without spin. A cell counts as relaxed if no force is over 0.15 eV/Å. A learned potential proposes how the ions follow a strain or a field, and directions in which it slides are pinned. That can leave one cell's modulus a fifth too high. The moduli are Voigt's averages, an upper bound. Neighbours are counted within 0.4 Å of the sum of their covalent radii but not across four-membered rings, and their means are over the atoms. The mean bond length averages each kind of bond's median. The formation energy is from the elements' crystals and molecules, whose runs had their own cutoff and k-meshes, with no correction. The electrons' responses are plain r²SCAN's. The spectrum is of independent electrons on a finer mesh, with the empty bands raised by HSE06's shift. Tauc's line is fitted where α is 100,000 to 400,000 per cm. The index is at 1550 nm, from that spectrum alone. The index leaves out the defects' absorption, below the Tauc gap or under 0.25 eV in r²SCAN. A nearly gapless cell's index can be a fifth from the others'.", "check_against_measurements": {"summary": "Against measurements on chalcogenide films and glasses, this method's mean error, and its root-mean-square error in a change, were: density 3% low and 4% (32 cases, and 1 with no value); Young's modulus 14% low and 20% (32 cases); index 7% high and 11% (18 cases); dielectric constant κ 4% high and 24% (8 cases, and 2 with no value); Tauc gap 22% low and 29% (27 cases). Over amorphous materials of all sorts, they were 1% high and 2% for 50 bond lengths, and 1% high and 13% for 53 coordination numbers. Between like materials the Tauc gap did no better than predicting no change. There were too few cases to judge dielectric constant κ. No formation energy or thermal conductivity was compared.", "properties": {"density": {"bar": "met", "least_change_taken_as_resolved": "10%"}, "Young's modulus": {"bar": "missed, with an error in a change of 20%, against a bar of 13% and 44% for predicting no change", "least_change_taken_as_resolved": "22%"}, "refractive index": {"bar": "missed, with an error in a change of 11%, against a bar of 3.5% and 22% for predicting no change", "least_change_taken_as_resolved": "13%"}, "mean bond length": {"bar": "missed, with an error in a change of 2.7% among films, against a bar of 2% and 22% for predicting no change", "least_change_taken_as_resolved": "4%"}, "mean coordination number": {"bar": "missed, with an error in a change of 13% (15% among films), against a bar of 10% and 69% for predicting no change", "least_change_taken_as_resolved": "17%"}}, "failed": {"Tauc gap, between like materials": "an error in a change of 29%, against a bar of 9% and 24% for predicting no change"}}, "atoms_in_the_cell": {"Ge": 27, "Se": 33, "Te": 40}, "density_g_per_cm3": 4.721, "youngs_modulus_gpa": 16.93, "mean_coordination": 2.56, "mean_bond_length_angstrom": 2.526, "formation_energy_ev_per_atom": -0.063, "bulk_modulus_gpa": 13.212, "shear_modulus_gpa": 6.58, "failures": [], "structure_from_the_learned_potential": {"cubic_cell_side_angstrom": 14.741, "positions_angstrom": {"Ge": [[3.541, 9.444, 2.901], [6.897, 11.309, 5.922], [2.095, 6.762, 6.135], [7.268, 9.035, 2.913], [9.68, 11.033, 8.751], [1.983, 9.733, 13.225], [11.646, 10.075, 7.558], [3.816, 6.493, 9.204], [1.388, 1.382, 12.862], [1.061, 3.517, 4.701], [7.781, 9.586, 9.259], [12.248, 11.831, 1.426], [8.986, 7.902, 6.043], [12.893, 3.057, 12.933], [8.891, 10.764, 12.3], [5.955, 13.46, 11.587], [10.638, 3.319, 11.916], [8.745, 5.576, 5.234], [14.113, 0.683, 3.556], [1.974, 8.311, 1.298], [8.49, 0.999, 13.409], [11.97, 3.724, 5.714], [5.346, 14.594, 5.469], [0.237, 10.445, 9.993], [11.419, 1.024, 0.618], [2.321, 0.259, 5.348], [3.908, 10.028, 10.224]], "Se": [[4.143, 7.482, 7.084], [2.976, 7.699, 13.944], [12.523, 1.372, 5.134], [2.158, 10.141, 8.619], [8.057, 8.723, 11.413], [8.809, 9.89, 4.612], [0.841, 2.333, 2.673], [1.086, 10.461, 0.59], [10.622, 14.658, 13.418], [7.279, 12.2, 13.255], [8.961, 3.32, 13.58], [4.733, 7.881, 10.891], [3.59, 13.637, 6.809], [4.003, 1.01, 3.865], [10.348, 5.554, 11.191], [11.291, 7.922, 6.567], [4.99, 4.442, 9.256], [13.99, 4.993, 5.059], [13.81, 0.879, 12.529], [6.837, 10.845, 1.432], [12.417, 3.167, 0.526], [2.417, 10.457, 4.755], [0.645, 13.614, 4.409], [7.477, 7.69, 7.874], [5.312, 8.327, 4.021], [3.434, 11.28, 12.195], [1.582, 6.512, 9.887], [10.415, 11.876, 10.826], [7.468, 0.731, 11.298], [1.496, 2.124, 6.584], [13.241, 9.106, 9.033], [6.613, 13.1, 4.195], [0.174, 9.021, 11.897]], "Te": [[11.793, 7.811, 3.074], [4.881, 0.454, 13.531], [5.848, 11.345, 9.104], [3.874, 3.729, 11.45], [11.835, 13.684, 7.923], [2.902, 5.264, 4.136], [10.551, 13.787, 3.956], [14.476, 14.272, 8.554], [9.058, 4.362, 7.542], [4.28, 11.296, 1.278], [4.58, 3.857, 1.145], [9.657, 1.258, 2.503], [12.81, 2.852, 9.028], [0.54, 5.429, 7.787], [12.501, 11.863, 5.855], [14.577, 4.864, 12.21], [12.534, 11.211, 13.676], [13.411, 10.249, 3.14], [8.63, 12.88, 7.366], [1.585, 3.681, 14.079], [10.55, 4.915, 3.521], [9.736, 12.075, 1.936], [6.372, 1.346, 7.312], [13.508, 14.22, 1.233], [8.387, 7.28, 1.401], [2.576, 1.415, 10.534], [6.004, 7.814, 14.731], [10.35, 1.806, 9.814], [0.445, 6.304, 1.883], [12.414, 5.604, 9.671], [0.637, 8.793, 5.415], [6.72, 3.191, 2.801], [10.321, 9.652, 14.227], [5.844, 5.221, 13.869], [14.628, 12.863, 10.883], [8.829, 1.968, 6.215], [6.274, 5.045, 4.809], [12.836, 7.059, 0.626], [2.415, 14.329, 14.498], [7.043, 0.423, 0.784]]}}, "structure_relaxed_by_dft": {"cubic_cell_side_angstrom": 15.04, "positions_angstrom": {"Ge": [[3.873, 9.619, 2.809], [6.84, 11.261, 6.203], [2.174, 7.075, 6.016], [7.531, 8.927, 3.118], [9.774, 11.182, 8.992], [2.297, 9.943, 13.294], [11.792, 10.122, 7.995], [3.527, 6.646, 9.21], [1.602, 1.655, 13.111], [0.985, 3.812, 4.694], [7.824, 9.798, 9.489], [12.622, 12.233, 1.423], [9.15, 7.679, 6.492], [13.233, 3.024, 13.373], [8.995, 11.066, 12.64], [6.449, 13.669, 12.007], [11.126, 3.316, 12.123], [8.941, 5.339, 5.652], [14.177, 0.94, 3.823], [2.3, 8.63, 1.154], [8.839, 1.235, 13.75], [12.351, 4.252, 5.69], [4.88, 14.85, 6.149], [0.199, 10.57, 10.238], [11.669, 1.15, 0.811], [1.927, 0.544, 5.811], [3.907, 10.184, 10.124]], "Se": [[4.14, 7.703, 7.158], [3.255, 7.913, 14.081], [12.431, 1.806, 5.098], [2.012, 10.373, 8.689], [7.726, 9.231, 11.769], [9.171, 9.395, 4.81], [0.787, 2.342, 2.836], [1.578, 10.81, 0.35], [10.915, 0.054, 13.904], [7.711, 12.616, 13.865], [9.292, 3.569, 13.621], [4.564, 7.986, 10.883], [2.951, 14.184, 7.428], [3.755, 1.017, 4.395], [11.466, 5.565, 11.371], [11.435, 7.908, 7.139], [4.578, 4.548, 8.825], [14.25, 5.361, 4.551], [14.348, 0.949, 12.98], [7.126, 11.211, 2.53], [12.648, 3.28, 0.654], [2.818, 10.809, 4.611], [0.206, 14.184, 4.929], [7.518, 7.799, 8.246], [5.413, 8.071, 3.805], [3.683, 11.46, 12.151], [1.247, 6.71, 9.719], [10.384, 12.192, 11.047], [7.871, 0.717, 11.675], [1.12, 2.603, 6.755], [13.393, 9.215, 9.517], [5.967, 13.206, 4.896], [0.39, 9.175, 12.149]], "Te": [[12.37, 8.613, 2.686], [5.216, 0.567, 13.603], [5.859, 11.562, 8.938], [4.615, 3.161, 10.951], [12.092, 13.864, 7.934], [2.982, 5.407, 4.141], [10.431, 13.976, 4.008], [14.664, 14.325, 8.786], [9.591, 3.507, 7.451], [4.991, 11.238, 1.119], [4.735, 4.021, 1.277], [9.752, 1.275, 2.614], [13.253, 2.608, 9.287], [0.253, 6.008, 7.427], [12.667, 11.785, 6.201], [14.738, 5.024, 12.752], [12.778, 11.607, 13.933], [14.098, 10.734, 2.968], [8.71, 12.885, 7.398], [1.742, 3.964, 14.275], [10.678, 5.196, 3.76], [10.086, 12.161, 1.973], [6.203, 1.231, 7.834], [13.744, 14.7, 1.471], [8.694, 7.519, 1.293], [2.53, 1.39, 10.674], [6.292, 7.767, 14.904], [10.885, 1.526, 10.244], [0.689, 6.681, 1.794], [12.155, 5.098, 8.857], [0.926, 9.23, 5.257], [6.67, 3.207, 3.104], [10.605, 9.956, 14.436], [6.05, 5.143, 14.204], [14.769, 12.961, 11.142], [8.329, 1.458, 6.087], [6.422, 5.007, 5.204], [13.469, 7.422, 0.419], [2.748, 14.919, 14.689], [7.321, 0.661, 0.766]]}}, "run_times": ["melt and quench on a learned NEP in LAMMPS, and an anneal on PET-MAD-S 1.6, 6 runs (100 atoms): 973 to 1,367 s each on 4 vCPUs (AMD EPYC).", "r²SCAN+rVV10 relaxation in VASP, 6 runs (100 atoms): 712 to 3,127 s each on 16 vCPUs (AMD EPYC, Intel Xeon).", "r²SCAN response to a field in VASP, 3 runs (100 atoms): 3,538 to 6,524 s each on 16 vCPUs (AMD EPYC).", "r²SCAN+rVV10 force constants in VASP, 2 runs (100 atoms): 991 to 999 s each on 16 vCPUs (AMD EPYC).", "r²SCAN+rVV10 elastic constants in VASP, 6 runs (100 atoms): 867 to 2,982 s each on 16 vCPUs (AMD EPYC, Intel Xeon).", "HSE06 levels in VASP, 4 runs (100 atoms): 248 to 416 s each on 16 vCPUs (AMD EPYC).", "r²SCAN optical spectrum in VASP, 4 runs (100 atoms): 428 to 1,024 s each on 16 vCPUs (AMD EPYC, Intel Xeon).", "r²SCAN response to a field in VASP, with no result: 9,222 s on 16 vCPUs (AMD EPYC)."]}